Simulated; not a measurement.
{"formula": "Rb3Cd2FeCl9", "space_group": "C2/m", "property": "magnetic ground state among collinear orders", "method": {"name": "r²SCAN+U+rVV10 (U = 2.5 eV on Fe)", "program": "dft", "known_error": "On oxides and halides with a U in our tests, it told rightly whether a magnet has a net moment or is an antiferromagnet in 158 of 184, missed measured ordered moments by 0.3 μB on average, and gave an order to 10 of 11 that really have none. Its competing phases and elements may have used any of our builds. Put on one zero, their energies agreed within 0.13 meV per atom in nine of ten, but about one magnetic run in fifty ended in another state."}, "notes": ["The moments are spins alone, and a site's is that within a sphere whose radius is about 0.4 of its atom's shortest bond.", "In our tests on five chlorides and bromides, the gap in r²SCAN with a U was up to 1.5 eV too narrow.", "The nearest spins form triangles, whose three spins can't all be opposed. So a non-collinear order, which this search leaves out, may be lower.", "With a U, an order of the d orbitals can distort a crystal far more than it really does."], "caution": "Some of these results are doubtful; see the notes after them.", "structure": {"cell": {"a": 12.493, "b": 7.219, "c": 8.825, "beta": 90.19}, "sites": [["Rb", "2a", 0, 0, 0], ["Rb", "4i", 0.3318, 0, 0.6686], ["Cd", "4i", 0.334, 0, 0.1742], ["Fe", "2c", 0, 0, 0.5], ["Cl", "2b", 0, 0.5, 0], ["Cl", "4e", 0.25, 0.25, 0], ["Cl", "4i", 0.1693, 0, 0.3484], ["Cl", "8j", 0.0747, 0.2421, 0.6649]], "relaxed_in": "r²SCAN+U+rVV10 (U = 2.5 eV on Fe)", "starting_structure": "a calculated one from the Alexandria database"}, "values": {"magnetic_order": "antiferromagnetic", "kind_of_order_is_decided_in_this_method": true, "net_moment_μB_per_formula_unit": 0.0, "site_moments_μB": {"Fe": [3.6, -3.6]}, "list_of_orders": [{"order": "the ground state's order (spins opposed in 2/3 of the Fe–Fe pairs at 7.22 Å and all at 8.82 Å)", "energy_meV_per_magnetic_atom": -4.8}, {"order": "spins opposed in 2/3 of the Fe–Fe pairs at 7.22 Å and none at 8.82 Å", "energy_meV_per_magnetic_atom": -4.8}, {"order": "spins opposed in none of the Fe–Fe pairs at 7.22 Å and all at 8.82 Å", "energy_meV_per_magnetic_atom": -0.7}, {"order": "parallel spins", "energy_meV_per_magnetic_atom": 0}]}, "ground_state": {"method": "r²SCAN+U+rVV10", "program": "dft", "energy_above_hull_meV_per_atom": 21}, "notes_on_the_results": {"notes": ["By their coarse meshes of k-points, the list's energies can be several meV off.", "The crystal's relaxation began in space group P-3m1 with 15 atoms in the primitive cell, and didn't keep that symmetry.", "Spins are opposed in 2/3 of the Fe–Fe pairs at 7.22 Å and in all at 8.82 Å. The spins form alternating (111) layers, 5.1 Å apart. With its spins parallel, the net moment is 4.00 μB per formula unit, which counts the spin outside the spheres too.", "This is the lowest state found from seven collinear starts. The list's distances and energies, per Fe, are from rougher runs with fewer k-points, on the structure relaxed from parallel spins. With the full k-points, and relaxed only where that promised a gain, this state lies 4.8 meV per Fe below parallel spins. Relaxing this order promised next to no gain, so its structure is the one to which the parallel start relaxed. The list leaves out the state without moments, which lies at +2281.", "The electrons with a U may settle in several states, and this is the lowest that a search found in this cell. The orbitals with a U have less symmetry than the starting structure, and the atoms were free to follow. A run that starts from free atoms' orbitals, with high parallel spins, ends instead in a metal. That lies 52 meV per atom above the lowest state that a search of the orbitals finds, with both on a starting guess that a learned potential had relaxed and DFT hadn't."]}}